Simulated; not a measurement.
{"formula": "Pu5Pt3", "space_group": "P6_3/mcm", "property": "magnetic ground state among collinear orders", "method": {"name": "r²SCAN", "program": "dft", "known_error": "On compounds of Ce, Yb and the actinides in our tests, it told rightly whether a magnet has a net moment or is an antiferromagnet in 29 of 41, and gave moments to 30 of 43 that have no magnetic order."}, "notes": ["The moments are spins alone, and a site's is that within a sphere whose radius is about 0.4 of its atom's shortest bond.", "A label such as Pu1 counts that element's sites, in the structure's order.", "The values with spin–orbit coupling rest on a further run, with no atom moved and the spins started along c. All the others leave it out. A small change in an actinide's spin doesn't show that the coupling matters little.", "One compound that might be among its lowest competing phases, Pu₃₁Pt₂₀ (space group I4/mcm, with 102 atoms in its primitive cell), went uncalculated, so the energy above the hull may be too low.", "A partly filled 5f shell has several states in r²SCAN, and a calculation can end in one that is up to 0.1 eV per atom above the lowest, with another gap and another ranking of the magnetic orders. In our tests, r²SCAN's volumes for metals with moments on plutonium ran from 6% too small to 10% too large.", "The moments on plutonium are the spins alone, without the orbital moment, which opposes the spin and is usually as large or larger. The real moments on plutonium, and their order, may be quite different, and in many such metals they vanish. With five 5f electrons plutonium's real moment is about 1 μB at most, and with six it is zero, so a larger spin here doesn't mean a larger real moment.", "The fillings of the 5f orbitals in these states weren't compared, so some of the difference between them may not be a coupling of the spins.", "DFT can miss strong correlation in the 5f bands of plutonium, so the real states at the Fermi level may be quite different.", "r²SCAN can give a metal moments that are too large, or that the real one lacks, and can choose the wrong order."], "caution": "Some of these results are doubtful; see the notes after them.", "values": {"magnetic_order": "antiferromagnetic", "kind_of_order_is_decided_in_this_method": true, "net_moment_μB_per_formula_unit": 0.0, "site_moments_μB": {"Pu1": [5.06, -5.06], "Pu2": [4.88, -4.88], "Pt": [0.03, -0.03]}, "with_spin_orbit": {"sizes_of_spin_moments_μB": {"Pu": {"from": 4.65, "to": 4.82}}}, "without_it_on_the_same_k_points": {"sizes_of_spin_moments_μB": {"Pu": {"from": 4.88, "to": 5.06}}}, "list_of_orders": [{"order": "the ground state's order (spins opposed in none of the Pu1–Pu1 pairs at 2.97 Å, half of the Pu1–Pu2 pairs at 3.61 Å and all of the Pu2–Pu2 pairs at 3.73 Å)", "energy_meV_per_magnetic_atom": -24}, {"order": "spins opposed in none of the Pu1–Pu1 pairs at 2.97 Å, 2/3 of the Pu1–Pu2 pairs at 3.61 Å and 2/3 of the Pu2–Pu2 pairs at 3.73 Å", "energy_meV_per_magnetic_atom": -23}, {"order": "spins opposed in none of the Pu1–Pu1 pairs at 2.97 Å, half of the Pu1–Pu2 pairs at 3.61 Å and none of the Pu2–Pu2 pairs at 3.73 Å", "energy_meV_per_magnetic_atom": -17.7}, {"order": "parallel spins", "energy_meV_per_magnetic_atom": 0}, {"order": "spins opposed in all of the Pu1–Pu1 pairs at 2.97 Å, half of the Pu1–Pu2 pairs at 3.61 Å and 1/3 of the Pu2–Pu2 pairs at 3.73 Å", "energy_meV_per_magnetic_atom": 60}]}, "structure": {"cell": {"a": 8.629, "c": 6.014}, "sites": [["Pu", "4d", "1/3", "2/3", 0], ["Pu", "6g", 0.2507, 0, 0.25], ["Pt", "6g", 0.6202, 0, 0.25]], "relaxed_in": "r²SCAN", "starting_structure": "a measured one from the Crystallography Open Database"}, "ground_state": {"method": "r²SCAN", "program": "dft", "energy_above_hull_meV_per_atom": 6}, "notes_on_the_results": {"notes": ["By their coarse meshes of k-points, the list's energies can be several meV off.", "Spins are parallel out to 3.01 Å, and opposed in half of the Pu1–Pu2 pairs at 3.62 Å and in all of the Pu2–Pu2 pairs at 3.70 Å.", "This is the lowest state found from 52 collinear starts. The list's distances and energies, per Pu, are from rougher runs with fewer k-points, on the structure relaxed from parallel spins. With the two compared states relaxed and with the full k-points, this state lies 35 meV per Pu below parallel spins. The list leaves out further states, from −16.7 up.", "In its magnetic order, a distortion shifts atoms by up to 0.01 Å, which is averaged out in the structure that is given.", "Spin–orbit coupling takes the ground state's density of states at the Fermi level from 0.86 to 1.45 per eV per atom. So large a change may come from a sharp peak, and is then unreliable."]}}